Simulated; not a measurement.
{"formula": "MnVBr4", "space_group": "P2/m", "property": "one free layer's structure and bands, and the energy to peel it off the crystal", "method": {"name": "r²SCAN+U+rVV10 (U = 1.7 eV on Mn and 1 eV on V), with HSE06 for the gap that is marked so", "program": "dft", "known_error": "Layers with moments or a Hubbard U are all but untested against measurement, and in our tests of r²SCAN+rVV10 on others its exfoliation energies lay within the wide scatter of measurements for three crystals and 35% under the one measurement for a fourth, the gaps of 11 monolayers were on average a fifth narrower than tunnelling spectra give on a substrate (which itself narrows them), and the ionisation energies of three dichalcogenides were within 0.15 eV of the usual values on a substrate, so that with the narrow gaps their affinities came out 0.4 to 0.6 eV too large, while wide-gap BN's ionisation energy was 1.5 eV too small. Those tests were all without HSE06."}, "notes": ["The gap is called direct or indirect in the zone of the layer's magnetic cell.", "X lies along the layer's a, and Y along its b.", "The layer's gap and levels depend on the Hubbard U, and on the program: in our tests on three such layers, two programs' gaps differed by 0.03 to 0.5 eV.", "The layer's values leave out spin–orbit coupling.", "The free layer keeps the order of spins that it has within the crystal, and no other was tried.", "The crystal's spins or orbitals distort it. The bulk structure given here averages that out, but the layer keeps it, and its strain and contacts are counted from the distorted crystal.", "The shortest contact between the crystal's layers is Br–Br.", "The layer was relaxed with about 14 Å of vacuum between its images, keeping its symmetry, and wasn't tested for distortions or unstable vibrations. Its cell is converged to about 0.3% by its stress, with any steps made between relaxations in fixed cells.", "The space group and the ground state are the bulk crystal's, as are the sizes of the errors in the later notes, though their warnings about the method hold for the layer too.", "The remaining notes are on the crystal's structure and ground state.", "In our tests on five chlorides and bromides, the gap in r²SCAN with a U was up to 1.5 eV too narrow.", "r²SCAN+U+rVV10 can choose the wrong magnetic order, or give one to a crystal that really has none."], "caution": "Some of these results are doubtful; see the notes after them.", "structure": {"free_layer": {"layer_group_in_its_standard_setting": "c2/m11", "cell": {"a": 7.625, "b": 13.239, "gamma": 90.01}, "columns": ["element", "x", "y", "height_Å", "moment_within_its_sphere_μB"], "atoms": [["Mn", 0.3725, 0.8756, -0.004, -4.55], ["Mn", 0.8725, 0.3756, -0.004, 4.55], ["Mn", 0.1278, 0.624, 0.004, 4.55], ["Mn", 0.6278, 0.124, 0.004, -4.55], ["V", 0.1275, 0.1256, -0.002, 2.58], ["V", 0.6275, 0.6256, -0.002, -2.58], ["V", 0.3729, 0.3741, 0.002, -2.58], ["V", 0.8729, 0.8741, 0.002, 2.58], ["Br", 0.3733, 0.0425, -1.523, -0.05], ["Br", 0.8733, 0.5425, -1.523, 0.05], ["Br", 0.1202, 0.7918, -1.515, -0.01], ["Br", 0.6202, 0.2918, -1.515, 0.01], ["Br", 0.1264, 0.2905, -1.51, 0.02], ["Br", 0.6264, 0.7905, -1.51, -0.02], ["Br", 0.3802, 0.5399, -1.498, 0.03], ["Br", 0.8802, 0.0399, -1.498, -0.03], ["Br", 0.1201, 0.9598, 1.498, -0.03], ["Br", 0.6201, 0.4598, 1.498, 0.03], ["Br", 0.3739, 0.2091, 1.51, -0.02], ["Br", 0.8739, 0.7091, 1.51, 0.02], ["Br", 0.3801, 0.7079, 1.515, 0.01], ["Br", 0.8801, 0.2079, 1.515, -0.01], ["Br", 0.127, 0.4571, 1.523, 0.05], ["Br", 0.627, 0.9571, 1.523, -0.05]], "relaxed_in": "r²SCAN+U+rVV10 (U = 1.7 eV on Mn and 1 eV on V)"}, "bulk_crystal": {"cell": {"a": 6.608, "b": 3.819, "c": 6.23, "beta": 89.99}, "sites": [["Mn", "1a", 0, 0, 0], ["V", "1e", 0.5, 0.5, 0], ["Br", "2m", 0.3375, 0, 0.2406], ["Br", "2n", 0.1707, 0.5, 0.7563]], "relaxed_in": "r²SCAN+U+rVV10 (U = 1.7 eV on Mn and 1 eV on V)", "starting_structure": "a guess, made by putting other elements into another crystal's structure, and relaxing or resizing it with learned potentials"}}, "values": {"exfoliation_energy_meV_per_Å2": 13.1, "exfoliation_energy_meV_per_atom": 55, "layer_band_gap_eV": 3.19, "layer_gap_is_direct": null, "layer_least_direct_gap_eV": 3.23, "layer_least_direct_gap_at": "S", "layer_band_gap_hse06_eV": 4.06, "layer_ionisation_energy_eV": 6.09, "layer_electron_affinity_eV": 2.9, "layer_magnetic_order": "antiferromagnetic", "layer_thickness_between_outermost_nuclei_Å": 3.05, "layer_strain_when_freed_percent": 0.0, "layer_spacing_in_the_crystal_Å": 6.23, "shortest_contact_between_layers_Å": 3.87}, "ground_state": {"method": "r²SCAN+U+rVV10", "program": "dft", "energy_above_hull_meV_per_atom": 0, "magnetic_order": "antiferromagnetic"}, "notes_on_the_results": {"notes": ["The layer's gap comes out indirect, with its valence top at X and its conduction bottom at Y, but by under 0.1 eV, too little for the method to settle.", "In HSE06, by the DFT code, at the same positions and without spin–orbit coupling, the layer's gap is 4.06 eV. The crystal's gap in HSE06 is 3.92 eV.", "The cell given is the layer's magnetic one, with 2 times the area of its chemical cell.", "The remaining notes are on the crystal's structure and ground state.", "In its magnetic order, a distortion shifts atoms by up to 0.02 Å, which is averaged out in the structure that is given."]}, "run_times": {"this_property": ["r²SCAN+U+rVV10 single point, 9 runs (24 atoms, spin-polarised): from 10 s (30 k-points) to 33 s (6 k-points, cell with vacuum) on 16 vCPUs, summing to 2.5 min.", "r²SCAN+U+rVV10 relaxation in a fixed cell, 4 runs (24 atoms, 6 k-points, spin-polarised, cell with vacuum, 4 steps): 18 to 47 s each on 16 vCPUs, summing to 1.8 min.", "r²SCAN+U+rVV10 single point with band energies, 2 runs (24 atoms, 6 k-points, spin-polarised, cell with vacuum): 2.5 min (bands at 125 k-points) and 3.6 min (bands at 44 k-points) on 16 vCPUs.", "HSE06 single point with band energies (24 atoms, 4 k-points, bands at 4 k-points, spin-polarised, cell with vacuum): 4.9 min on 32 vCPUs (Intel Xeon).", "HSE06 single point with band energies (24 atoms, 8 k-points, bands at 5 k-points, spin-polarised): 1.7 min on 16 vCPUs (Intel Xeon).", "Together these used 5.8 vCPU-hours."]}}